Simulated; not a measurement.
{"formula": "Hf2ZrP", "space_group": "Cmcm", "property": "optical response and colour of a metal", "method": {"name": "r²SCAN", "program": "dft", "known_error": "In our tests on 21 metals, its reflectance near 633 nm missed the measured one by 4 percentage points in the median, but by 19 to 28 in copper, TiN and AuAl₂, and in an earlier test by 38 in VN."}, "notes": ["The spectrum is that of independent particles, without local fields or spin–orbit coupling. The free electrons' damping isn't calculated, but taken as 0.1 eV. The transitions between bands are smeared by 0.1 eV, and their lifetimes, which would smooth peaks and dips, are left out.", "A reflectance is a flat surface's at normal incidence, and the colour is that of its mirror reflection in daylight. They and ε are means over polarisations. The film is free-standing and has that mean ε, and the sunlight is AM1.5G. The sphere is far smaller than the wavelength, and a value for a range is a mean over photon energy.", "The lowest plasmon is taken as the first energy at which ε₁ rises through zero with an ε₂ under 2, or under 5 if that zero is sharp. The strongest peak of energy loss can lie far higher. Over 8 eV ε₁ often grazes zero, so the plasmon can be many eV wide, and another zero could have counted. Its energy hasn't been tested against measurement."], "values": {"unscreened_plasma_energy_of_free_electrons_eV": 3.26, "least_unscreened_plasma_energy_over_polarisations_eV": 2.33, "polarisation_of_plasmon_and_onset": "along a", "lowest_plasmon_eV": 18.84, "interband_onset_eV": null, "reflectance_percent": {"450 nm": 46, "550 nm": 52, "633 nm": 54, "650 nm": 55}, "permittivity_at_633_nm": {"ε1": 2.2, "ε2": 23}, "interband_ε2": {"0.5 eV": 24, "0.75 eV": 26, "1 eV": 31, "1.25 eV": 27, "1.5 eV": 27, "2 eV": 22, "3 eV": 16, "5 eV": 10}, "colour_CIELAB": {"L*": 77, "a*": 1, "b*": 5, "C*": 5}, "sunlight_absorbed_by_an_opaque_piece_percent": 46, "daylight_through_a_10_nm_film_percent": 23, "width_of_hyperbolic_range_eV": 0.0, "absorption_of_a_small_sphere_in_water_um2_per_um3": {"400 to 700 nm": 14, "700 to 1350 nm": 4.4}, "mean_interband_ε2_from_800_to_2500_nm": 27}, "structure": {"cell": {"a": 3.595, "b": 10.386, "c": 8.307}, "sites": [["Hf", "8f", 0, 0.1386, 0.0437], ["Zr", "4c", 0, 0.4389, 0.25], ["P", "4c", 0, 0.7307, 0.25]], "relaxed_in": "r²SCAN", "starting_structure": "a calculated one from the Alexandria database"}, "ground_state": {"method": "r²SCAN", "program": "dft", "energy_above_hull_meV_per_atom": 2, "magnetic_order": "none"}, "notes_on_the_results": {"notes": ["The free electrons' plasma energy is 3.26 eV (4.3 along a, 2.3 along b and 2.8 along c). The plasmon is given for light polarised along a, where the crystal conducts best. That polarisation's ε₁ first rises through zero at 0.85 eV, but with an ε₂ of 24 that is too damped to count as a plasmon. The lowest zero that is sharp, or has little loss, is the plasmon at 18.84 eV.", "Up to 8 eV, the mean ε₂ of the transitions between bands has a local peak of 31 at 1.0 eV. For light polarised along a, the ε₂ of the transitions between bands is already over 1 at 0.3 eV, the lowest energy that is looked at, so no onset is given. A clear window, in which it stays under 1 just above the plasmon, is looked for only where the plasmon lies under 5 eV.", "At 633 nm, by axis, ε is −0.51 + 18i along a, 3.1 + 32i along b and 3.9 + 20i along c. Depending on the polarisation, it reflects 53% along a, 60% along b and 51% along c, a contrast of 9 points.", "The absorption of a small sphere of it in water has no strong, clear peak between 0.5 and 5 eV, but rises to 47 μm² per μm³ by 5 eV. The sphere's plasmon needs ε₁ near −3.5 and a small ε₂.", "From 4.66 eV to 5.53 eV, ε₁ is negative for one polarisation and positive for another, and that is the widest of several such stretches. But to count as hyperbolic it has to be larger in size than ε₂ in both, and no such range is 0.05 eV wide. Within that stretch it comes nearest at 5.12 eV, where ε is 1.5 + 10i along a, −1.6 + 10i along b and 0.51 + 9.7i along c."]}, "run_times": {"this_property": ["r²SCAN single point with independent-particle optics (8 atoms, 432 k-points, 76 empty bands, k·p interpolation between the k-points): 26 min on 4 vCPUs (AMD EPYC)."]}}